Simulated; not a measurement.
{"material": "amorphous La₀.₈Zn₀.₂O₁.₄ on GaN", "family": "amorphous insulators on GaN and silicon carbide", "design": {"channel": "GaN", "host": "La", "guest": "Zn", "share": 0.2, "nitrogen": 0}, "what": "one cell of amorphous La₀.₈Zn₀.₂O₁.₄", "formula": "La32Zn8O56", "method": "Quenched from the melt with the learned potential PET-MAD, which also gave the vibrations, and relaxed with its cell in r²SCAN (our DFT code). The gap with vibrations is from one snapshot, so its difference from the gap at rest is noisy. A gap is at Γ. It passes over one filled level for every 20 anions, and up to as many empty ones that are spread over fewer than ten atoms. The optical permittivity is from r²SCAN in VASP.", "check_against_measurements": {"summary": "Barriers for holes were compared with 18 photoemission values from three groups, mostly of simple oxides on GaN. A change of insulator within one group's values was 0.63 eV off, against 1.03 eV for predicting no change, but among the metal oxides alone it was hardly better than predicting no change. Barriers for electrons failed the same check (1.6 eV off, no better than no change), and oxynitrides, the interface's own dipole and the other properties are unchecked.", "properties": {"barrier for holes": {"bar": "missed, with an error in a change of 0.63 eV, where 0.5 was allowed and predicting no change gives 1.03", "least_change_taken_as_resolved": "0.65 eV"}}, "failed": {"barrier for electrons": "an error in a change of 1.63 eV, against a bar of 0.50 and 1.60 for predicting no change"}}, "known_limit": "Against 12 measured cases on GaN and SiC, ten of this method's conduction edges were within about 0.8 eV, as often high as low. MgO's was about 3 eV too low, and that of an oxide of Al and Ti 1.5 eV too high. So a change in the barrier for electrons between insulators was no better than predicting none.", "caveats": ["By our own rule, a cell is partly crystallised if its cations' strongest Bragg peak is over half a perfect crystal's. Glassy ones have 0.15 to 0.4 of it, and some lie between.", "The hybrid's gaps of these glasses can miss those of real films by about 2 eV either way. Silica's is 9.9 eV against a measured 8.9 (Afanas'ev and Stesmans, 2000), and MgO's barriers on GaN are 2.3 eV for holes and 0.1 for electrons, against a measured 1.2 and 2.8 (Supardan and colleagues, 2019)."], "quench_ps": 14.4, "partly_crystallised": false, "density_g_cm3": 5.832, "optical_permittivity_zz": 4.081, "gap_ev": {"r2scan": 3.201, "hse06": 4.247, "dielectric_dependent_pbe0": 4.941, "dielectric_dependent_pbe0_with_vibrations": 4.794}, "cations": {"La": {"anions_around": 6.281, "median_bond_angstrom": 2.453}, "Zn": {"anions_around": 3.875, "median_bond_angstrom": 1.976}}, "largest_force_left_ev_angstrom": 0.053, "structure_from_learned_potential": {"lattice_angstrom": [[11.835, 0.0, 0.0], [0.0, 11.835, 0.0], [0.0, 0.0, 11.835]], "sites_fractional": [["O", 0.1448, 0.1541, 0.8514], ["O", 0.8078, 0.5338, 0.9133], ["La", 0.3762, 0.5337, 0.4517], ["La", 0.1365, 0.586, 0.2234], ["O", 0.9742, 0.0749, 0.0958], ["Zn", 0.7506, 0.8983, 0.6934], ["Zn", 0.1054, 0.8468, 0.4034], ["O", 0.7524, 0.6159, 0.319], ["La", 0.678, 0.6919, 0.8803], ["La", 0.2632, 0.3035, 0.2558], ["O", 0.158, 0.2271, 0.4181], ["La", 0.8789, 0.3843, 0.7777], ["O", 0.3166, 0.422, 0.9043], ["La", 0.3016, 0.0893, 0.4912], ["Zn", 0.76, 0.1855, 0.9272], ["O", 0.4328, 0.3475, 0.3833], ["La", 0.1059, 0.9328, 0.1505], ["O", 0.4726, 0.6725, 0.3594], ["O", 0.2413, 0.4485, 0.6496], ["O", 0.9286, 0.0892, 0.5041], ["La", 0.8424, 0.4333, 0.2453], ["O", 0.2864, 0.9049, 0.1014], ["Zn", 0.249, 0.039, 0.8201], ["La", 0.3671, 0.8445, 0.2933], ["La", 0.8759, 0.9415, 0.9283], ["O", 0.1966, 0.1475, 0.1401], ["La", 0.3746, 0.0882, 0.0682], ["O", 0.8484, 0.2154, 0.2912], ["O", 0.7331, 0.0765, 0.0442], ["O", 0.9172, 0.4315, 0.4264], ["Zn", 0.8378, 0.1601, 0.1405], ["O", 0.8844, 0.7473, 0.8562], ["La", 0.851, 0.7693, 0.2369], ["La", 0.019, 0.0991, 0.3427], ["La", 0.3531, 0.7672, 0.9814], ["Zn", 0.1956, 0.4798, 0.9874], ["O", 0.9058, 0.9331, 0.7229], ["La", 0.8182, 0.2531, 0.4887], ["O", 0.9807, 0.5344, 0.6645], ["O", 0.8982, 0.1627, 0.8494], ["La", 0.9426, 0.7323, 0.6689], ["La", 0.0587, 0.2384, 0.0106], ["La", 0.3969, 0.566, 0.7579], ["La", 0.2973, 0.2805, 0.761], ["O", 0.1504, 0.3973, 0.1266], ["O", 0.4938, 0.0316, 0.2427], ["O", 0.1908, 0.6379, 0.0411], ["O", 0.5493, 0.5363, 0.5685], ["O", 0.6884, 0.3956, 0.385], ["O", 0.0597, 0.4489, 0.8861], ["O", 0.7125, 0.7408, 0.0792], ["O", 0.6306, 0.1812, 0.4546], ["O", 0.7466, 0.3777, 0.6291], ["O", 0.3918, 0.1329, 0.8704], ["La", 0.5034, 0.3838, 0.9655], ["La", 0.0878, 0.4043, 0.5198], ["O", 0.5114, 0.5843, 0.9421], ["O", 0.205, 0.0286, 0.6468], ["La", 0.2464, 0.8142, 0.655], ["O", 0.875, 0.3156, 0.0673], ["O", 0.9794, 0.9007, 0.3094], ["O", 0.6805, 0.3164, 0.8946], ["O", 0.4322, 0.2749, 0.1315], ["Zn", 0.1273, 0.5284, 0.7516], ["Zn", 0.7549, 0.4138, 0.0077], ["O", 0.6495, 0.4304, 0.1359], ["O", 0.9808, 0.2853, 0.6363], ["O", 0.507, 0.7552, 0.7596], ["O", 0.7497, 0.7229, 0.6265], ["O", 0.3997, 0.203, 0.6122], ["O", 0.4741, 0.3837, 0.7574], ["O", 0.4839, 0.937, 0.9793], ["O", 0.1918, 0.7555, 0.2931], ["O", 0.4234, 0.9173, 0.4801], ["O", 0.9475, 0.5914, 0.1726], ["La", 0.6189, 0.921, 0.1131], ["La", 0.9784, 0.6325, 0.9759], ["O", 0.4727, 0.7664, 0.1413], ["O", 0.6945, 0.9001, 0.8582], ["O", 0.621, 0.9418, 0.6151], ["La", 0.6063, 0.9966, 0.4215], ["O", 0.0842, 0.7908, 0.5497], ["La", 0.5891, 0.624, 0.1994], ["La", 0.5765, 0.2778, 0.2749], ["La", 0.5444, 0.7514, 0.5655], ["La", 0.0112, 0.0974, 0.6862], ["O", 0.3602, 0.6773, 0.584], ["O", 0.9693, 0.821, 0.0643], ["O", 0.3124, 0.8956, 0.8265], ["O", 0.6913, 0.8757, 0.296], ["La", 0.7485, 0.5402, 0.5067], ["O", 0.208, 0.6673, 0.7832], ["O", 0.1962, 0.9834, 0.3547], ["La", 0.5483, 0.3278, 0.586], ["La", 0.5091, 0.9709, 0.7959], ["O", 0.208, 0.4719, 0.3655]]}, "structure_after_r2scan": {"lattice_angstrom": [[12.072, -0.069, -0.018], [-0.069, 11.696, -0.176], [-0.018, -0.176, 11.829]], "sites_fractional": [["O", 0.1439, 0.1619, 0.8477], ["O", 0.8076, 0.5321, 0.9128], ["La", 0.3637, 0.549, 0.4405], ["La", 0.1298, 0.5837, 0.2282], ["O", 0.9746, 0.0715, 0.0781], ["Zn", 0.7462, 0.9, 0.6978], ["Zn", 0.1246, 0.8271, 0.4048], ["O", 0.7506, 0.619, 0.3108], ["La", 0.6785, 0.6908, 0.8783], ["La", 0.2556, 0.2976, 0.2593], ["O", 0.1526, 0.2148, 0.4238], ["La", 0.8727, 0.386, 0.7729], ["O", 0.3185, 0.4265, 0.9035], ["La", 0.2988, 0.0819, 0.4935], ["Zn", 0.7695, 0.1906, 0.9334], ["O", 0.4275, 0.3537, 0.3778], ["La", 0.1081, 0.9417, 0.1433], ["O", 0.4874, 0.6767, 0.3611], ["O", 0.2356, 0.447, 0.651], ["O", 0.9138, 0.0823, 0.5072], ["La", 0.8407, 0.4332, 0.2433], ["O", 0.2854, 0.8987, 0.1079], ["Zn", 0.2472, 0.0442, 0.8189], ["La", 0.3714, 0.8399, 0.2934], ["La", 0.8748, 0.9392, 0.9309], ["O", 0.1929, 0.1424, 0.1361], ["La", 0.3713, 0.0879, 0.0661], ["O", 0.877, 0.2136, 0.2932], ["O", 0.7407, 0.0784, 0.0456], ["O", 0.9138, 0.446, 0.4276], ["Zn", 0.8482, 0.1572, 0.1439], ["O", 0.8844, 0.7445, 0.8508], ["La", 0.8524, 0.7699, 0.2293], ["La", 0.0163, 0.0818, 0.3583], ["La", 0.352, 0.7642, 0.9812], ["Zn", 0.2012, 0.482, 0.9919], ["O", 0.9009, 0.936, 0.7255], ["La", 0.8165, 0.2574, 0.4833], ["O", 0.9877, 0.54, 0.6775], ["O", 0.9025, 0.1804, 0.845], ["La", 0.933, 0.7327, 0.662], ["La", 0.056, 0.2449, 0.0055], ["La", 0.4008, 0.5666, 0.7561], ["La", 0.2959, 0.2824, 0.7582], ["O", 0.1523, 0.3977, 0.1289], ["O", 0.5061, 0.0506, 0.2406], ["O", 0.1958, 0.6396, 0.0553], ["O", 0.537, 0.5382, 0.567], ["O", 0.691, 0.3918, 0.3748], ["O", 0.0631, 0.4471, 0.8924], ["O", 0.7142, 0.745, 0.075], ["O", 0.6304, 0.1856, 0.453], ["O", 0.7418, 0.386, 0.6229], ["O", 0.3898, 0.1376, 0.8711], ["La", 0.5028, 0.3782, 0.9597], ["La", 0.0816, 0.4081, 0.522], ["O", 0.5185, 0.5819, 0.941], ["O", 0.2021, 0.0272, 0.65], ["La", 0.2374, 0.8085, 0.667], ["O", 0.8682, 0.3133, 0.0662], ["O", 0.0026, 0.8735, 0.3051], ["O", 0.6792, 0.3113, 0.8909], ["O", 0.4235, 0.2772, 0.1282], ["Zn", 0.1318, 0.5268, 0.7604], ["Zn", 0.7497, 0.4149, 0.0058], ["O", 0.645, 0.4272, 0.1313], ["O", 0.9717, 0.286, 0.6288], ["O", 0.5024, 0.76, 0.7643], ["O", 0.7411, 0.7236, 0.6253], ["O", 0.3969, 0.203, 0.6078], ["O", 0.4728, 0.3825, 0.7553], ["O", 0.4826, 0.9421, 0.9827], ["O", 0.2321, 0.7112, 0.3418], ["O", 0.431, 0.9212, 0.4738], ["O", 0.9453, 0.5899, 0.1669], ["La", 0.6219, 0.928, 0.1117], ["La", 0.9778, 0.6296, 0.9711], ["O", 0.4767, 0.7672, 0.1389], ["O", 0.6916, 0.9003, 0.862], ["O", 0.6198, 0.9475, 0.6204], ["La", 0.6117, 0.9991, 0.4233], ["O", 0.0811, 0.7899, 0.5542], ["La", 0.5909, 0.6237, 0.1909], ["La", 0.5645, 0.2743, 0.269], ["La", 0.5378, 0.7569, 0.5669], ["La", 0.0063, 0.1003, 0.688], ["O", 0.3566, 0.683, 0.5874], ["O", 0.9721, 0.8213, 0.0588], ["O", 0.3055, 0.899, 0.8355], ["O", 0.7085, 0.8961, 0.2889], ["La", 0.733, 0.5445, 0.4971], ["O", 0.2199, 0.6642, 0.7992], ["O", 0.2045, 0.9671, 0.3504], ["La", 0.541, 0.3313, 0.5788], ["La", 0.5079, 0.9711, 0.8004], ["O", 0.1973, 0.4623, 0.3659]]}, "run_times": ["r²SCAN and HSE06 on the channel's crystal in our DFT code (4 atoms): 11 s on 16 vCPUs (Intel Xeon).", "melt, quench and vibrations of the glass with PET-MAD, 6 runs (96 atoms): 1,725 to 1,817 s each on 4 vCPUs (AMD EPYC).", "r²SCAN relaxation of the glass in our DFT code, 6 runs (96 atoms): 185 to 885 s each on 16 vCPUs (AMD EPYC).", "levels of the glass in our DFT code, once with HSE06 and twice with dielectric-dependent PBE0, 6 runs (96 atoms): 302 to 584 s each on 16 vCPUs (AMD EPYC, Intel Xeon).", "melt and quench of the insulator on the channel with PET-MAD, 10 runs (273 atoms): 921 to 1,652 s each on 16 vCPUs (AMD EPYC, Intel Xeon).", "r²SCAN relaxation of the stack in our DFT code, 10 runs (363 atoms): 417 to 1,070 s each on 16 vCPUs (AMD EPYC, Intel Xeon)."]}